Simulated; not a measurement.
{"formula": "CoSb2O6", "space_group": "P4_2/mnm", "property": "relaxed structure and ground state", "method": {"name": "revPBE", "program": "dft", "in_general": "The crystal is relaxed with density functional theory in a plane-wave PAW code, using revPBE, a GGA functional, with spin. DFT starts from a learned potential's guess (PET-MAD or PET-OMat) where that lies near the starting structure, and from the starting structure too where the guess goes far. A few collinear magnetic orders are tried wherever a moment survives, and the relaxation keeps the starting symmetry unless such an order lowers it. All this is at 0 K, for perfectly ordered crystals, without zero-point energy, spin–orbit coupling, a Hubbard U or long-range dispersion forces.", "caveats": ["The ground state's runs didn't search the filling of the open d or f shell, so a state of lower energy, perhaps with a gap, may have been missed."]}, "values": {"volume_Å3_per_atom": 11.97, "density_g_per_cm3": 6.14, "formation_energy_eV_per_atom": -1.063, "band_gap_eV": 0.0, "magnetic_order": "antiferromagnetic", "net_spin_moment_μB_per_formula_unit": 0.0, "largest_atomic_spin_moment_μB": 2.51}, "structure": {"cell": {"a": 4.762, "c": 9.498}, "sites": [["Co", "2a", 0, 0, 0], ["Sb", "4e", 0, 0, 0.3322], ["O", "4f", 0.308, 0.308, 0], ["O", "8j", 0.3041, 0.3041, 0.3298]], "relaxed_in": "revPBE", "starting_structure": "a measured one from the Crystallography Open Database", "before_relaxation": {"space_group": "P4_2/mnm", "cell": {"a": 4.65, "c": 9.276}, "sites": [["Co", "2a", 0, 0, 0], ["Sb", "4e", 0, 0, 0.3358], ["O", "4f", 0.3082, 0.3082, 0], ["O", "8j", 0.3026, 0.3026, 0.3264]]}}, "measured": ["Measured at an unlisted temperature: a = 4.650 Å and c = 9.276 Å (Reimers et al., Journal of Solid State Chemistry 83, 20, 1989; COD 1530639). The relaxed volume is 7.4% larger. In the measured cell, the relaxed fractional coordinates put every atom within 0.04 Å of its measured place."], "notes_on_the_results": {"notes": ["Relaxed CoSb₂O₆: space group P4_2/mnm, 18 atoms in the primitive cell, 11.97 Å³ per atom, 6.14 g/cm³", "Neighbours: Co has 6 O (2 at 2.07 and 4 at 2.09 Å) [CoO₆ octahedron, angles 78 to 102°]. Sb has 6 O (2 at 2.03 and 4 at 2.05 Å) [SbO₆ octahedron, angles 78 to 100°]. O1 has 2 Sb at 2.05 Å and 1 Co at 2.07 Å. O2 has 2 Sb at 2.03 and 2.05 Å and 1 Co at 2.09 Å. The shortest Co–Sb distance is 3.16 Å and Sb–Sb 3.19 Å.", "Formation energy: −1.063 eV per atom, from ferromagnetic hcp Co (space group P6_3/mmc), rhombohedral Sb (space group R-3m) and O₂ molecules.", "Magnetism: antiferromagnetic, with no net moment. Spins are opposed in half of the Co–Co pairs at 4.76 Å and in half at 5.82 Å. The spins form (100) layers 2.4 Å apart, two up and two down. The moments within atomic spheres, whose radii are about 0.4 of each atom's shortest bond and so grow with it, are Co ±2.51, O1 ±0.04, O2 ±0.05 μB.", "This is the lowest state found from six collinear starts. On the structure relaxed from parallel spins, rougher runs with fewer k-points give the states these energies in meV per Co, by the share of Co–Co pairs that are opposed: this order (half at 4.76 Å and half at 5.82 Å), −8.0; parallel, 0; none at 4.76 Å and half at 5.82 Å, +5.2; all at 4.76 Å and half at 5.82 Å, +7.1. With the full k-points, and relaxed only where that promised a gain, this state lies 8.7 meV per Co below parallel spins. Relaxing this order promised next to no gain, so its structure is the one to which the parallel start relaxed. The list leaves out further states, from +9.1 up.", "Band gap (revPBE): none, or under 0.05 eV, as the valence and conduction bands touch or nearly do. The density of states at the Fermi level, averaged over about 0.1 eV, is 0.18 per eV per atom."]}, "run_times": {"this_calculation": ["revPBE single point, 7 runs: from 5 s (18 atoms, 100 k-points, light settings) to 30 s (36 atoms, 50 k-points, spin-polarised, light settings) on 4 vCPUs, summing to 1.8 min.", "revPBE single point, 5 runs (spin-polarised): from 11 s (36 atoms, 54 k-points, light settings) to 82 s (36 atoms, 216 k-points) on 16 vCPUs, summing to 2.9 min.", "revPBE relaxation, 2 runs (18 atoms, 192 k-points, 7 steps): 9 s and 24 s (spin-polarised) on 16 vCPUs.", "revPBE single point with band energies, 3 runs (36 atoms, 216 k-points, spin-polarised): from 88 s (bands at 37 k-points) to 4.8 min (bands at 129 k-points) on 16 vCPUs, summing to 9.1 min.", "Together these used 3.5 vCPU-hours."]}}